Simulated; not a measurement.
{"formula": "Ti5Al2C3", "space_group": "R-3m", "property": "Raman spectrum", "method": {"name": "harmonic modes at Γ, from force constants by perturbation theory in r²SCAN", "program": "The DFT code, with our own scripts for the modes and their symmetries", "known_error": "In our tests on 8 metals, half of 23 measured Raman lines were met within 2.1%, but three were 13 to 15% off."}, "notes": ["The lines' areas aren't calculated.", "The k-points can move a metal's low modes far: in our tests a denser mesh raised one by half in one metal, and made a large imaginary one real in another."], "caution": "Some of these results are doubtful; see the notes after them.", "structure": {"cell": {"a": 3.064, "c": 48.531}, "sites": [["Ti", "3a", 0, 0, 0], ["Ti", "6c", 0, 0, 0.1903], ["Ti", "6c", 0, 0, 0.2845], ["Al", "6c", 0, 0, 0.0961], ["C", "3b", 0, 0, 0.5], ["C", "6c", 0, 0, 0.36]], "relaxed_in": "r²SCAN", "starting_structure": "a calculated one from the Materials Project"}, "values": {"lines_allowed_by_symmetry": 8, "strongest_line_cm-1": null, "strongest_line_percent_of_area": null, "strongest_line_efficiency_1e-9_per_cm_per_sr": null, "total_efficiency_1e-9_per_cm_per_sr": null, "lines": [{"frequency_cm-1": 139, "symmetry": "Eg", "kinetic_energy_and_motion": "Al 71%, Ti 26%"}, {"frequency_cm-1": 197, "symmetry": "Eg", "kinetic_energy_and_motion": "Ti 68%, Al 25%"}, {"frequency_cm-1": 222, "symmetry": "A1g", "kinetic_energy_and_motion": "Al 48%, Ti 48%"}, {"frequency_cm-1": 268, "symmetry": "Eg", "kinetic_energy_and_motion": "Ti 97%"}, {"frequency_cm-1": 314, "symmetry": "A1g", "kinetic_energy_and_motion": "Ti 65%, Al 32%"}, {"frequency_cm-1": 390, "symmetry": "A1g", "kinetic_energy_and_motion": "Ti 80%, Al 19%"}, {"frequency_cm-1": 631, "symmetry": "Eg", "kinetic_energy_and_motion": "C 92%; stretches Ti–C"}, {"frequency_cm-1": 672, "symmetry": "A1g", "kinetic_energy_and_motion": "C 93%; stretches Ti–C"}], "optical_modes_by_where_symmetry_allows_them": {"Raman": "4A1g + 4Eg", "infrared": "5A2u + 5Eu"}}, "ground_state": {"method": "r²SCAN", "program": "dft", "energy_above_hull_meV_per_atom": 0, "magnetic_order": "none"}, "notes_on_the_results": {"notes": ["In r²SCAN the crystal has no gap, so any laser would be in resonance.", "A separate calculation of its harmonic spectrum, by frozen waves, found no imaginary mode at its own wavevectors."]}, "run_times": {"this_property": ["r²SCAN DFPT Γ-point phonons with their ground state (10 atoms, 676 k-points): 11 min on 16 vCPUs (AMD EPYC)."]}}